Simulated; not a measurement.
{"formula": "Ca2CoReO6", "space_group": "P2_1/c", "property": "relaxed structure and formation energy", "method": {"name": "r²SCAN", "program": "dft", "known_error": "On oxides and halides in our tests, it missed measured formation enthalpies by 0.07 eV per atom and volumes by 1% on average. Its competing phases and elements may have used one too. Put on one zero, their energies agreed within 0.13 meV per atom in nine of ten, but about one magnetic run in fifty ended in another state."}, "notes": ["A learned potential took the relaxation's first steps, and DFT finished it. No distortion of lower symmetry was looked for, except any that an order of spins or orbitals brings, so the crystal may be unstable against one.", "The values with spin–orbit coupling rest on a further run, with no atom moved and the spins started along c. All the others leave it out.", "The hull is built from a list of measured and predicted phases of these elements, in the same method. Most of those were relaxed by a learned potential and then loosely by DFT, which in a few left the potential's cell as it was.", "In our tests the cohesive energies of 22 transition metals missed by 0.4 eV per atom on average, and a compound carries its elements' errors in proportion.", "A label such as O1 counts that element's sites, in the structure's order.", "Our list of phases has no other structure of this formula, so none was compared.", "Its gap is called direct or indirect in the zone of the magnetic cell, which is twice as large as the crystal's primitive cell and folds its bands.", "The magnetic orders were compared without spin–orbit coupling, which is strong on Re, and can change which is lowest.", "r²SCAN can choose the wrong magnetic order, or give one to a crystal that really has none."], "caution": "Some of these results are doubtful; see the notes after them.", "structure": {"cell": {"a": 5.348, "b": 5.551, "c": 9.308, "beta": 124.47}, "sites": [["Ca", "4e", 0.2307, 0.0553, 0.7481], ["Co", "2a", 0, 0, 0], ["Re", "2d", 0.5, 0, 0.5], ["O", "4e", 0.1646, 0.1978, 0.4551], ["O", "4e", 0.2564, 0.7127, 0.4496], ["O", "4e", 0.3536, 0.0283, 0.2632]], "relaxed_in": "r²SCAN", "before_relaxation": {"source": "a calculated one from the Open Quantum Materials Database", "space_group": "P2_1/c", "cell": {"a": 5.356, "b": 5.587, "c": 9.315, "beta": 124.73}, "sites": [["Ca", "4e", 0.2314, 0.0596, 0.7474], ["Co", "2a", 0, 0, 0], ["Re", "2d", 0.5, 0, 0.5], ["O", "4e", 0.161, 0.1921, 0.4533], ["O", "4e", 0.2616, 0.7103, 0.4471], ["O", "4e", 0.3552, 0.0315, 0.2587]]}}, "values": {"formation_energy_eV_per_atom": -2.343, "energy_above_hull_meV_per_atom": 0, "cohesive_energy_eV_per_atom": 5.69, "band_gap_eV": 0.12, "gap_is_direct": false, "least_direct_gap_eV": 0.29, "density_g_per_cm3": 6.14, "volume_Å3_per_atom": 11.39, "magnetic_order": "antiferromagnetic", "kind_of_order_is_decided_in_this_method": true, "net_moment_μB_per_formula_unit": 0.0, "formation_energy_with_spin_orbit_eV_per_atom": -2.338, "band_gap_with_spin_orbit_eV": 0.09, "dimensions_of_bonding": 3, "is_polar": false, "nearest_neighbours_Å": {"Re–O": 1.88, "Co–O": 2.05, "Ca–O": 2.33}, "neighbours": {"Ca": "8 O at 2.33 to 2.73 Å [1 more O at 3.10 Å]", "Co": "6 O (4 at 2.05 and 2 at 2.09 Å) [CoO₆ octahedron]", "Re": "6 O (2 at 1.88 and 4 at 1.94 Å) [ReO₆ octahedron]", "O1": "1 Re at 1.94 Å, 1 Co at 2.05 Å (Re–O–Co 151°) and 3 Ca (1 at 2.34, 1 at 2.55 and 1 at 2.66 Å)", "O2": "1 Re at 1.94 Å, 1 Co at 2.05 Å (Re–O–Co 149°) and 3 Ca (1 at 2.34, 1 at 2.53 and 1 at 2.73 Å)", "O3": "1 Re at 1.88 Å, 1 Co at 2.09 Å and 2 Ca at 2.33 and 2.39 Å"}, "shortest_distances_of_other_pairs_Å": {"Ca–Co": 3.12, "Ca–Re": 3.14, "Ca–Ca": 3.73, "Co–Re": 3.84}, "lowest_mixture_of_other_formulas": [{"formula": "Ca5Re2O12", "space_group": "R-3c", "share_of_atoms": 0.633, "formation_energy_eV_per_atom": -2.693, "structure_is_from": "the Materials Project"}, {"formula": "Co3O4", "space_group": "Fd-3m", "share_of_atoms": 0.175, "formation_energy_eV_per_atom": -1.364, "structure_is_from": "the Materials Project"}, {"formula": "CaReO3", "space_group": "Cmcm", "share_of_atoms": 0.167, "formation_energy_eV_per_atom": -2.359, "structure_is_from": "our own calculations"}, {"formula": "Co", "share_of_atoms": 0.025}], "energy_above_that_mixture_meV_per_atom": -5}, "notes_on_the_results": {"notes": ["In r²SCAN+U the crystal comes out ferrimagnetic instead.", "Through its 8 O, Ca shares faces with 1 Co and 1 Re, edges with 4 Ca, 2 Co and 2 Re, and corners with 6 Ca, 1 Co and 1 Re. Through its 6 O, Co shares faces with 2 Ca, edges with 4 Ca, and corners with 2 Ca and 6 Re. Through its 6 O, Re shares faces with 2 Ca, edges with 4 Ca, and corners with 2 Ca and 6 Co.", "The formation energy is relative to fcc Ca, ferromagnetic fcc Co (lower in r²SCAN than its usual form), hcp Re and O₂ molecules.", "The relaxed crystal is itself among the listed phases, one from our own calculations.", "Spin–orbit coupling changes the gap by at most a third, and on average narrows the direct gaps by under a third of the least one, so the bands are taken not to be inverted by it. Its band edges weren't searched for again with spin–orbit coupling, so its gap with that may be too wide.", "Without a U, the gap in r²SCAN of a compound with moments on an open d shell can be several times too narrow."]}, "run_times": {"relaxation_and_ground_state": ["r²SCAN single point (20 atoms, 36 k-points, spin-polarised): 2.1 min on 4 vCPUs (AMD EPYC).", "r²SCAN single point, 4 runs (spin-polarised, light settings): from 46 s to 3.8 min (both of those: 20 atoms, 120 k-points) on 16 vCPUs (AMD EPYC), summing to 9.1 min.", "r²SCAN relaxation, 4 runs (spin-polarised): from 39 s (20 atoms, 90 k-points, 7 steps) to 3.8 min (40 atoms, 200 k-points, 7 steps) on 16 vCPUs (AMD EPYC), summing to 6.7 min.", "r²SCAN single point (20 atoms, 120 k-points, light settings): 16 s on 4 vCPUs (AMD EPYC).", "r²SCAN single point, 27 runs (spin-polarised): from 12 s (20 atoms, 120 k-points, light settings) to 2.3 min (40 atoms, 200 k-points) on 16 vCPUs (AMD EPYC), summing to 18 min.", "r²SCAN single point with band energies, 3 runs (40 atoms, spin-polarised): from 47 s (32 k-points, bands at 15 k-points) to 5.9 min (200 k-points, bands at 96 k-points) on 16 vCPUs (AMD EPYC), summing to 9.8 min.", "r²SCAN+SOC single point with band energies, with its SCF unconverged (40 atoms, 32 k-points, bands at 15 k-points): 19 min on 16 vCPUs (AMD EPYC).", "r²SCAN+SOC single point with band energies (40 atoms, 32 k-points, bands at 15 k-points): 19 min on 16 vCPUs (AMD EPYC).", "Together these used 22 vCPU-hours."]}}